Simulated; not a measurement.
{"formula": "Hf6In5Sb", "space_group": "Cmmm", "property": "Bader charges", "method": {"name": "r²SCAN, with Bader's analysis of the density", "program": "our DFT code", "known_error": "In our tests on over 100 crystals, our DFT code's and VASP's mean charges of an element differed by 0.01 e in the median, and by about 0.3 e at most, in perchlorates, where our DFT code's match a calculation with all the electrons."}, "notes": ["Sites are numbered by element in the order of the structure's list, and are given only where an element's atoms differ by 0.05 e or more.", "A Bader charge is not an oxidation state: in a salt it's usually smaller, and in an alloy it also counts how the atoms share the space.", "Our own script averages the atoms' charges, and gives any maximum of the density on a bond between two like atoms of a non-metal or metalloid to those atoms.", "Electrons between the atoms, as in an electride, count as an atom's unless the density has a maximum there.", "The values leave out spin–orbit coupling."], "structure": {"cell": {"a": 4.397, "b": 13.315, "c": 8.791}, "sites": [["Hf", "4k", 0, 0, 0.256], ["Hf", "8n", 0, 0.3341, 0.2495], ["In", "2b", 0.5, 0, 0], ["In", "4i", 0, 0.1659, 0], ["In", "4j", 0, 0.1734, 0.5], ["Sb", "2c", 0.5, 0, 0.5]], "relaxed_in": "r²SCAN", "starting_structure": "a calculated one from the Alexandria database"}, "values": {"mean_charges_e": {"Hf": 0.82, "In": -0.75, "Sb": -1.17}, "charges_of_unlike_sites_e": {"In1": -0.78, "In2": -0.78, "In3": -0.7}, "mean_basin_volumes_Å3": {"Hf": 18.4, "In": 23.9, "Sb": 27.6}}, "ground_state": {"method": "r²SCAN", "program": "our DFT code", "energy_above_hull_meV_per_atom": 84, "magnetic_order": "none"}, "run_times": {"this_property": ["Our DFT code, r²SCAN single point with Bader charges (12 atoms, 400 k-points): 48 s on 16 vCPUs (Intel Xeon)."]}}